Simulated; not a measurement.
{"formula": "K3PaGe2Te6", "space_group": "C2/m", "property": "relaxed structure and formation energy", "method": {"name": "r²SCAN+rVV10", "program": "dft", "known_error": "On compounds of Pa to Cm in our tests, with or without rVV10, it missed over 50 measured formation enthalpies by 0.07 to 0.08 eV per atom and 147 volumes by 2.2% on average. Its competing phases and elements may have used any of our builds. Put on one zero, their energies agreed within 0.13 meV per atom in nine of ten, but about one magnetic run in fifty ended in another state."}, "notes": ["A learned potential took the relaxation's first steps, and DFT finished it. No distortion of lower symmetry was looked for, except any that an order of spins or orbitals brings, so the crystal may be unstable against one.", "The values with spin–orbit coupling rest on a further run, with no atom moved. All the others leave it out. With Pa to Cm we haven't tested the coupling's effect on the formation energy against measurement, and it can differ much between functionals and between programs.", "The hull is built from a list of measured and predicted phases of these elements, in the same method. Most of those were relaxed by a learned potential and then loosely by DFT, which in a few left the potential's cell as it was.", "In our tests the cohesive energies of Th to Cm missed by up to 1 eV per atom.", "A label such as K1 counts that element's sites, in the structure's order.", "Our list of phases has no other structure of this formula, so none was compared.", "Few compounds of Pa have been made, so a missing competing phase is likelier than usual.", "Protactinium has no stable isotope, so this crystal is radioactive.", "Without spin–orbit coupling, a narrow gap in r²SCAN+rVV10 of a compound of Sb, Te, Hg or Tl can be too wide as well as too narrow.", "With spin–orbit coupling a gap in r²SCAN+rVV10 is usually too narrow, so it needn't be nearer the real one than the gap without."], "values": {"formation_energy_eV_per_atom": -0.83, "energy_above_hull_meV_per_atom": 20, "cohesive_energy_eV_per_atom": 3.56, "band_gap_eV": 1.18, "gap_is_direct": false, "least_direct_gap_eV": 1.2, "density_g_per_cm3": 5.14, "volume_Å3_per_atom": 33.87, "magnetic_order": "none", "formation_energy_with_spin_orbit_eV_per_atom": -0.835, "band_gap_with_spin_orbit_eV": 1.0, "least_direct_gap_with_spin_orbit_eV": 1.05, "dimensions_of_bonding": 3, "is_polar": false, "nearest_neighbours_Å": {"Pa–Te": 3.01, "Ge–Te": 3.02, "K–Te": 3.49}, "neighbours": {"K1": "6 Te (4 at 3.49 and 2 at 3.50 Å) [KTe₆ octahedron, angles 78 to 102°]", "K2": "6 Te (4 at 3.49 and 2 at 3.50 Å) [KTe₆ octahedron, angles 78 to 102°]", "Pa": "6 Te at 3.01 Å [PaTe₆ octahedron, angles 86 to 94°]", "Ge": "6 Te (4 at 3.02 and 2 at 3.03 Å) [GeTe₆ octahedron, angles 85 to 95°]", "Te1": "1 Pa at 3.01 Å, 2 Ge at 3.02 Å and 3 K at 3.50 Å", "Te2": "1 Pa at 3.01 Å, 2 Ge at 3.02 and 3.03 Å and 3 K at 3.49 Å"}, "lowest_mixture_of_other_formulas": [{"formula": "K3GeTe3", "space_group": "C2/c", "share_of_atoms": 0.467, "formation_energy_eV_per_atom": -0.951, "structure_is_from": "the Materials Project"}, {"formula": "KPa2Te6", "space_group": "Amm2", "share_of_atoms": 0.3, "formation_energy_eV_per_atom": -1.019, "structure_is_by_analogy": true}, {"formula": "KPaTe6", "space_group": "P2_1/c", "share_of_atoms": 0.133, "formation_energy_eV_per_atom": -0.756, "structure_is_by_analogy": true}, {"formula": "Ge", "share_of_atoms": 0.1}], "energy_above_that_mixture_meV_per_atom": 20}, "structure": {"cell": {"a": 7.675, "b": 13.291, "c": 8.369, "beta": 107.77}, "sites": [["K", "2a", 0, 0, 0], ["K", "4g", 0, 0.3314, 0], ["Pa", "2d", 0, 0.5, 0.5], ["Ge", "4h", 0, 0.1663, 0.5], ["Te", "4i", 0.2354, 0, 0.7016], ["Te", "8j", 0.2329, 0.334, 0.7011]], "relaxed_in": "r²SCAN+rVV10", "before_relaxation": {"source": "a calculated one from the Alexandria database", "space_group": "C2/m", "cell": {"a": 7.77, "b": 13.457, "c": 8.482, "beta": 107.76}, "sites": [["K", "2a", 0, 0, 0], ["K", "4g", 0, 0.3311, 0], ["Pa", "2d", 0, 0.5, 0.5], ["Ge", "4h", 0, 0.166, 0.5], ["Te", "4i", 0.2355, 0, 0.6981], ["Te", "8j", 0.2311, 0.3347, 0.6976]]}}, "notes_on_the_results": {"notes": ["Through its 6 Te, Pa shares edges with 6 Ge. Through its 6 Te, Ge shares edges with 3 Pa and 3 Ge. That count leaves out K.", "The formation energy is relative to bcc K, tetragonal Pa, diamond Ge and trigonal Te.", "No moments survive from a start with parallel spins.", "The band gap is indirect, from Γ to the zone-boundary point k = (0, 1, 0.5). The least direct gap lies at the zone-boundary point k = (0, 0, 0.5). Here k is in the reciprocal axes of the conventional cell."]}, "run_times": {"relaxation_and_ground_state": ["The learned potential PET-MAD, first guess at the structure, which DFT may not use (12 atoms): 15 s on 4 vCPUs (AMD EPYC).", "r²SCAN+rVV10 single point, 2 runs (12 atoms, 3×3×3 k-mesh): 14 s and 22 s (spin-polarised) on 4 vCPUs (Intel Xeon).", "r²SCAN+rVV10 single point (12 atoms, 100 k-points): 9 s on 16 vCPUs (Intel Xeon).", "r²SCAN+rVV10 relaxation (12 atoms, 3×3×3 k-mesh, 6 steps): 9 s on 16 vCPUs (Intel Xeon).", "r²SCAN+rVV10 single point with band energies, 2 runs (12 atoms, 3×3×3 k-mesh): 9 s (bands at 74 k-points) and 12 s (bands at 51 k-points) on 16 vCPUs.", "r²SCAN+rVV10+SOC single point with band energies, 2 runs (12 atoms, 3×3×3 k-mesh): 11 s (with a search for the band edges over many further k-points) and 13 s (bands at 9 k-points) on 16 vCPUs.", "Together these used 20 vCPU-minutes."]}}